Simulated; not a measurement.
{"series": "Cr through openings in monolayer 1T-SnS₂", "what_changes": "the opening", "about": "These values are gathered from the members' own records, and the series may have further members that aren't given here. A pair of members is compared in the methods that have both. The methods disagree on it if two put it in opposite orders, each by more than any stated margin, and it's otherwise too close to tell if one is within that margin. Signs are counted likewise. A percentage is null where the mean size is within the margin. Agreement between methods doesn't show that they're right.", "quantities": [{"quantity": "the barrier for one neutral atom to pass through, from where it lands on the upper face (0 where it falls into the opening; a low one can hide a deep trap, as it leaves out the energy to get away), in eV", "methods_and_checks": ["Plane-wave PAW DFT in our DFT code, on a neutral, free-standing sheet. r²SCAN+rVV10 (in TaS₂ and NbS₂, rev-vdW-DF2) relaxed the minima and paths, which the learned potential PET-MAD-S 1.6 proposed, and the other functionals are single points at its structures. The barriers are unchecked, as we found no measured one for a metal's passage through a known opening. Against related measurements, mostly on supported sheets or bulk crystals, r²SCAN+rVV10 missed two of our marks. Taking a top under the free atom's energy plus 0.3 eV as passable, it gave 4 of 5 reported outcomes (3 of them inferred with DFT's help), but not the only one that was blocked, Au at bilayer silica. For K on graphene it gave a binding 46% (0.46 eV) stronger, and a height just over 7% lower, than those on graphite, against marks of 25% and 7%. It met our marks on 6 bond lengths in graphene's holes (1.2% off on average; 4 are EXAFS fits of N-doped carbon powders) and on adatoms' sites and magnetism (5 of 6 right, but not Co's site). The search can miss a lower path or minimum. A second one, with other random starts and twice the effort, moved 5 of 58 random cases' barriers by over 0.1 eV: one down by 0.4 eV (53%), and four up by 8 to 14%. Another learned potential led DFT to a barrier over 0.1 eV lower in 2 of 27 (by 4 to 5%), and to such a deeper minimum in 1 of 28 (by 7% of its binding). Cells about twice as large moved 10 barriers by 0.05 eV on average (1.5% of their mean, but 45% of the smallest), and their binding energies by up to 7%, though the cases that depend most on the k-mesh weren't among them. In 4 cases VASP, on the same structures, differed by up to 0.02 eV in the barrier (at most 8%) and up to 0.13 eV in the binding energy (29% of that one)."], "members": [{"member": "no defect", "note": "In r²SCAN+rVV10 the cell's moment is 4 μB at the upper landing and 2 at the top, so the barrier assumes that the spin changes freely on the way.", "r²SCAN+rVV10": 2.77, "HSE06+rVV10": 2.82, "rev-vdW-DF2": 2.41, "RPBE": 2.39}, {"member": "one S vacancy in the upper face", "note": "A trap lies on the path, out of which the atom has to climb about 1.4 eV in r²SCAN+rVV10, more than the barrier from above. On the way from below the atom meets a trap, out of which it has to climb about 2.3 eV in r²SCAN+rVV10, more than the barrier from that side.", "r²SCAN+rVV10": 0.93, "HSE06+rVV10": 1.25, "rev-vdW-DF2": 0.37, "RPBE": 0.28}, {"member": "two S vacancies, one in each face and as close as they can be", "r²SCAN+rVV10": 1.74, "HSE06+rVV10": 1.45, "rev-vdW-DF2": 1.69, "RPBE": 1.55}], "agreement": {"margin": 0.1, "all methods": {"on_each_member's_sign": {"agree": 3, "disagree": 0}, "on_each_pair's_order": {"agree": 3, "disagree": 0}}, "HSE06+rVV10 against r²SCAN+rVV10": {"on_each_member's_sign": {"agree": 3, "disagree": 0}, "on_each_pair's_order": {"agree": 3, "disagree": 0}, "mean_difference": 0.0267, "mean_absolute_difference_as_percent_of_the_mean_size": 12.1, "mean_absolute_difference_in_changes_between_members_as_percent_of_their_mean_size": 33.2}, "rev-vdW-DF2 against r²SCAN+rVV10": {"on_each_member's_sign": {"agree": 3, "disagree": 0}, "on_each_pair's_order": {"agree": 3, "disagree": 0}, "mean_difference": -0.323, "mean_absolute_difference_as_percent_of_the_mean_size": 17.8, "mean_absolute_difference_in_changes_between_members_as_percent_of_their_mean_size": 27.7}, "RPBE against r²SCAN+rVV10": {"on_each_member's_sign": {"agree": 3, "disagree": 0}, "on_each_pair's_order": {"agree": 3, "disagree": 0}, "mean_difference": -0.407, "mean_absolute_difference_as_percent_of_the_mean_size": 22.4, "mean_absolute_difference_in_changes_between_members_as_percent_of_their_mean_size": 25.0}}}, {"quantity": "the atom's binding energy in the deepest minimum that was found at the opening with the sheet's atoms in their places, from the free atom (positive where it binds), in eV", "methods_and_checks": ["Plane-wave PAW DFT in our DFT code, on a neutral, free-standing sheet. r²SCAN+rVV10 (in TaS₂ and NbS₂, rev-vdW-DF2) relaxed the minima and paths, which the learned potential PET-MAD-S 1.6 proposed, and the other functionals are single points at its structures. The barriers are unchecked, as we found no measured one for a metal's passage through a known opening. Against related measurements, mostly on supported sheets or bulk crystals, r²SCAN+rVV10 missed two of our marks. Taking a top under the free atom's energy plus 0.3 eV as passable, it gave 4 of 5 reported outcomes (3 of them inferred with DFT's help), but not the only one that was blocked, Au at bilayer silica. For K on graphene it gave a binding 46% (0.46 eV) stronger, and a height just over 7% lower, than those on graphite, against marks of 25% and 7%. It met our marks on 6 bond lengths in graphene's holes (1.2% off on average; 4 are EXAFS fits of N-doped carbon powders) and on adatoms' sites and magnetism (5 of 6 right, but not Co's site). The search can miss a lower path or minimum. A second one, with other random starts and twice the effort, moved 5 of 58 random cases' barriers by over 0.1 eV: one down by 0.4 eV (53%), and four up by 8 to 14%. Another learned potential led DFT to a barrier over 0.1 eV lower in 2 of 27 (by 4 to 5%), and to such a deeper minimum in 1 of 28 (by 7% of its binding). Cells about twice as large moved 10 barriers by 0.05 eV on average (1.5% of their mean, but 45% of the smallest), and their binding energies by up to 7%, though the cases that depend most on the k-mesh weren't among them. In 4 cases VASP, on the same structures, differed by up to 0.02 eV in the barrier (at most 8%) and up to 0.13 eV in the binding energy (29% of that one)."], "members": [{"member": "no defect", "r²SCAN+rVV10": 3.2, "HSE06+rVV10": 2.8, "rev-vdW-DF2": 3.6, "RPBE": 2.92}, {"member": "one S vacancy in the upper face", "note": "In r²SCAN+rVV10 a minimum with an atom of the sheet out of its place lies 0.35 eV deeper.", "r²SCAN+rVV10": 4.21, "HSE06+rVV10": 3.61, "rev-vdW-DF2": 4.69, "RPBE": 3.93}, {"member": "two S vacancies, one in each face and as close as they can be", "note": "In r²SCAN+rVV10 a minimum with an atom of the sheet out of its place lies 1.06 eV deeper.", "r²SCAN+rVV10": 3.61, "HSE06+rVV10": 3.19, "rev-vdW-DF2": 3.7, "RPBE": 3.01}], "agreement": {"margin": 0.1, "all methods": {"on_each_member's_sign": {"agree": 3, "disagree": 0}, "on_each_pair's_order": {"agree": 2, "disagree": 0, "too_close_to_tell": 1}}, "HSE06+rVV10 against r²SCAN+rVV10": {"on_each_member's_sign": {"agree": 3, "disagree": 0}, "on_each_pair's_order": {"agree": 3, "disagree": 0}, "mean_difference": -0.473, "mean_absolute_difference_as_percent_of_the_mean_size": 12.9, "mean_absolute_difference_in_changes_between_members_as_percent_of_their_mean_size": 19.8}, "rev-vdW-DF2 against r²SCAN+rVV10": {"on_each_member's_sign": {"agree": 3, "disagree": 0}, "on_each_pair's_order": {"agree": 2, "disagree": 0, "too_close_to_tell": 1}, "mean_difference": 0.323, "mean_absolute_difference_as_percent_of_the_mean_size": 8.8, "mean_absolute_difference_in_changes_between_members_as_percent_of_their_mean_size": 38.6}, "RPBE against r²SCAN+rVV10": {"on_each_member's_sign": {"agree": 3, "disagree": 0}, "on_each_pair's_order": {"agree": 2, "disagree": 0, "too_close_to_tell": 1}, "mean_difference": -0.387, "mean_absolute_difference_as_percent_of_the_mean_size": 10.5, "mean_absolute_difference_in_changes_between_members_as_percent_of_their_mean_size": 31.7}}}]}